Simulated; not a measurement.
{"formula": "C8H12O2", "space_group": "P2_1/c", "property": "band gap", "method": {"name": "HSE06, without phonons or spin–orbit coupling, but for the values that name the coupling", "program": "dft", "known_error": "In our tests on crystals of molecules or rare-gas atoms, HSE06's gap was 2 to 4.6 eV narrower than our G₀W₀'s and 3.8 narrower than one measured band gap, though 0.3 above one edge of absorption."}, "caution": "The crystal's structure or ground state is in some doubt; see the notes after the results.", "structure": {"cell": {"a": 5.768, "b": 6.407, "c": 9.301, "beta": 110.36}, "sites": [["C", "4e", 0.0012, 0.1817, 0.4253], ["C", "4e", 0.1751, 0.2161, 0.0723], ["C", "4e", 0.2277, 0.5867, 0.0516], ["C", "4e", 0.3295, 0.0969, 0.6616], ["H", "4e", 0.0497, 0.7197, 0.6767], ["H", "4e", 0.0761, 0.1365, 0.1369], ["H", "4e", 0.2928, 0.1016, 0.0439], ["H", "4e", 0.3651, 0.7048, 0.0536], ["H", "4e", 0.3043, 0.0725, 0.7715], ["H", "4e", 0.5261, 0.1161, 0.6822], ["O", "4e", 0.1484, 0.4888, 0.9028]], "relaxed_in": "r²SCAN+rVV10", "starting_structure": "a measured one from the Crystallography Open Database"}, "values": {"band_gap_eV": 5.88, "gap_type": "direct", "valence_top_at": "Γ", "conduction_bottom_at": "Γ", "least_direct_gap_eV": 5.88, "band_gap_with_spin_orbit_eV": 5.88}, "ground_state": {"method": "r²SCAN+rVV10", "program": "dft", "energy_above_hull_meV_per_atom": 167, "band_gap_eV": 4.64, "magnetic_order": "none"}, "notes_on_the_results": {"notes": ["Spin–orbit coupling doesn't change the gap in r²SCAN on this structure, and so is taken not to change HSE06's.", "The remaining notes are on the crystal's structure and ground state.", "Its volume ends 9% smaller and its cell's a ends 6% shorter than in the measured structure from which it began. The calculation leaves out thermal and zero-point expansion."]}, "run_times": {"this_property": ["HSE06 single point with band energies (44 atoms, 24 k-points, bands at 4 k-points): 8 s on 16 vCPUs (AMD EPYC).", "r²SCAN single point (44 atoms, 30 k-points): 19 s on 4 vCPUs (Intel Xeon).", "r²SCAN single point (44 atoms, 120 k-points): 12 s on 16 vCPUs (Intel Xeon).", "r²SCAN single point with band energies, 2 runs (44 atoms, 30 k-points): 2 s (bands at 5 k-points) and 13 s (bands at 93 k-points) on 16 vCPUs.", "r²SCAN+SOC single point with band energies (44 atoms, 30 k-points, with a search for the band edges over many further k-points): 34 s on 16 vCPUs (Intel Xeon).", "Together these used 20 vCPU-minutes.", "Of these, the runs added for a study of the band edges with spin–orbit coupling (methods run: r²SCAN, r²SCAN+SOC) used 18 vCPU-minutes.", "A calculation may also rest on runs that weren't added for it."]}}